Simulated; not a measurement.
{"series": "Ir(CH2CHCH2)2(CH2CHCH)*, on the clean faces of conductors", "what_changes": "the face", "about": "These values are gathered from the members' own records, and the series may have further members that aren't given here. A pair of members is compared in the methods that have both. The methods disagree on it if two put it in opposite orders, each by more than any stated margin, and it's otherwise too close to tell if one is within that margin. Signs are counted likewise. A percentage is null where the mean size is within the margin. Agreement between methods doesn't show that they're right.", "quantities": [{"quantity": "the energy of Ir(solid) + 9 CH4(g) → Ir(CH2CHCH2)2(CH2CHCH)* + 11 H2(g), in eV", "methods_and_checks": ["Plane-wave PAW DFT. rev-vdW-DF2 made the structures and vibrations, from starts that learned potentials proposed, and r²SCAN+rVV10, optB88-vdW and RPBE are single points on those structures. optB88-vdW is close kin to rev-vdW-DF2, so their agreement shows little, and RPBE has no dispersion, so it binds large fragments too weakly. A star marks what is adsorbed. Each fragment is alone in its cell on a clean face, where a film that grows is crowded and rough. Energies are electronic, with no zero-point energy unless they say so. Against 9 binding energies of H, O and small molecules on Ru, Rh and Ir, derived from measurements, the mean absolute error was 0.33 eV (29% of the mean size) in rev-vdW-DF2, 0.49 (43%) in r²SCAN+rVV10, 0.33 (29%) in optB88-vdW and 0.29 (25%) in RPBE. In rev-vdW-DF2, all of them were too strong. RPBE's error is mostly that of NH₃ and two alkanes, which it binds too weakly or not at all. In rev-vdW-DF2, 7 differences between them of over 0.2 eV (0.61 on average) were 25% off, and 100% had the right sign. So rev-vdW-DF2 missed our pass mark (0.2 eV and 25%, with differences under 50% off and 85% right in sign). Trends between faces are barely tested. No measured case had a halogen, a precursor or a large ligand, or was on Mo or a compound. In all 26 whole reactions that were checked against tabulated enthalpies (of metal halides, carbonyls and RuO₄), all four methods put the way from the gaseous precursor to the film too far uphill, by a mean 1.6 to 1.9 eV a molecule (47% to 57% of the mean size). Their spread doesn't show this error, and how it's shared among the steps is unknown."], "members": [{"member": "Ir(100)", "rev-vdW-DF2": 5.79, "r²SCAN+rVV10": 6.22, "optB88-vdW": 5.86, "RPBE": 9.36}, {"member": "Ir(111)", "rev-vdW-DF2": 7.14, "r²SCAN+rVV10": 7.62, "optB88-vdW": 7.18, "RPBE": 10.79}, {"member": "Ir(211)", "note": "In DFT 1 of its 5 starts didn't stay whole, and the lowest of those became Ir(CH2CHCH2)2(CH2CHC)* + H*, so this minimum may be a high and short-lived one, whose energy is no guide to how strongly the face binds it.", "rev-vdW-DF2": 5.2, "r²SCAN+rVV10": 5.61, "optB88-vdW": 5.32, "RPBE": 8.91}, {"member": "IrAl(110)", "rev-vdW-DF2": 7.62, "r²SCAN+rVV10": 8.19, "optB88-vdW": 7.75, "RPBE": 10.94}, {"member": "IrSi(011)", "rev-vdW-DF2": 7.84, "r²SCAN+rVV10": 8.33, "optB88-vdW": 7.87, "RPBE": 10.9}], "agreement": {"margin": 0.05, "all methods but RPBE": {"on_each_member's_sign": {"agree": 5, "disagree": 0}, "on_each_pair's_order": {"agree": 10, "disagree": 0}}, "all methods": {"on_each_member's_sign": {"agree": 5, "disagree": 0}, "on_each_pair's_order": {"agree": 9, "disagree": 0, "too_close_to_tell": 1}}, "r²SCAN+rVV10 against rev-vdW-DF2": {"on_each_member's_sign": {"agree": 5, "disagree": 0}, "on_each_pair's_order": {"agree": 10, "disagree": 0}, "mean_difference": 0.476, "mean_absolute_difference_as_percent_of_the_mean_size": 7.1, "mean_absolute_difference_in_changes_between_members_as_percent_of_their_mean_size": 5.3}, "optB88-vdW against rev-vdW-DF2": {"on_each_member's_sign": {"agree": 5, "disagree": 0}, "on_each_pair's_order": {"agree": 10, "disagree": 0}, "mean_difference": 0.078, "mean_absolute_difference_as_percent_of_the_mean_size": 1.2, "mean_absolute_difference_in_changes_between_members_as_percent_of_their_mean_size": 3.9}, "RPBE against rev-vdW-DF2": {"on_each_member's_sign": {"agree": 5, "disagree": 0}, "on_each_pair's_order": {"agree": 9, "disagree": 0, "too_close_to_tell": 1}, "mean_difference": 3.46, "mean_absolute_difference_as_percent_of_the_mean_size": 51.5, "mean_absolute_difference_in_changes_between_members_as_percent_of_their_mean_size": 22.9}}}]}